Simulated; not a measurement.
{"formula": "SrAgP", "space_group": "P6_3/mmc", "property": "electric field gradients and quadrupole couplings", "method": {"name": "r²SCAN", "program": "dft", "known_error": "In our tests on 74 crystals, 83 quadrupole couplings of various elements lay typically 10% from the measured ones, and within 25% four times in five, though small ones can be far off."}, "notes": ["The gradients are for atoms at rest. Vzz is the tensor's principal value of largest size. A coupling is the size of eQVzz/h, for the isotope's tabulated quadrupole moment Q (Stone, IAEA, INDC(NDS)-0833, 2021)."], "structure": {"cell": {"a": 4.407, "c": 8.318}, "sites": [["Sr", "2a", 0, 0, 0], ["Ag", "2c", "1/3", "2/3", 0.25], ["P", "2d", "1/3", "2/3", 0.75]], "relaxed_in": "r²SCAN", "starting_structure": "a measured one from the Crystallography Open Database"}, "values": {"sites": {"Sr": {"Vzz_1e21_V_per_m2": -0.62, "asymmetry": 0.0, "Vzz_axis": "along c", "isotope": "87Sr", "quadrupole_coupling_size_MHz": 4.61, "highest_NQR_line_MHz": 0.768}, "Ag": {"Vzz_1e21_V_per_m2": 22.5, "asymmetry": 0.0}, "P": {"Vzz_1e21_V_per_m2": -3.54, "asymmetry": 0.0}}}, "ground_state": {"method": "r²SCAN", "program": "dft", "energy_above_hull_meV_per_atom": 0, "magnetic_order": "none"}, "notes_on_the_results": {"notes": ["The remaining notes are on the crystal's structure and ground state.", "At its size, the gap in r²SCAN is typically 20 to 40% too narrow, by our tests, and can be under half the real one."]}, "run_times": {"this_property": ["r²SCAN single point with electric field gradients (6 atoms, 405 k-points): 3 s on 4 vCPUs (AMD EPYC)."]}}